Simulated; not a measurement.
{"formula": "Cs2ZrI5Br", "space_group": "I4mm", "property": "relaxed structure and formation energy", "method": {"name": "r²SCAN+rVV10", "program": "our DFT code"}, "notes": ["A learned potential took the relaxation's first steps, and DFT finished it. No distortion of lower symmetry was looked for, except any that an order of spins or orbitals brings, so the crystal may be unstable against one.", "The values with spin–orbit coupling rest on a further run, with no atom moved. All the others leave it out. In our tests on six compounds, our DFT code and VASP differed by 0.01 eV per atom on average in the coupling's effect on the formation energy.", "The hull is built from a list of measured and predicted phases of these elements, in the same method. Most of those were relaxed by a learned potential and then loosely by DFT, which in a few left the potential's cell as it was.", "In our tests the cohesive energies of 22 transition metals missed by 0.4 eV per atom on average, and a compound carries its elements' errors in proportion.", "A label such as I1 counts that element's sites, in the structure's order.", "Our list of phases has no other structure of this formula, so none was compared.", "The gap of a halide in r²SCAN+rVV10 is typically 25 to 35% too narrow, by our tests.", "With spin–orbit coupling a gap in r²SCAN+rVV10 is usually too narrow, so it needn't be nearer the real one than the gap without."], "structure": {"cell": {"a": 8.182, "c": 11.343}, "sites": [["Cs", "4b", 0, 0.5, 0], ["Zr", "2a", 0, 0, 0.2454], ["I", "2a", 0, 0, 0.4982], ["I", "8c", 0.248, 0.248, 0.2503], ["Br", "2a", 0, 0, 0.0152]], "relaxed_in": "r²SCAN+rVV10", "before_relaxation": {"source": "a calculated one from the Alexandria database", "space_group": "I4mm", "cell": {"a": 8.451, "c": 11.767}, "sites": [["Cs", "4b", 0, 0.5, 0], ["Zr", "2a", 0, 0, 0.2464], ["I", "2a", 0, 0, 0.4923], ["I", "8c", 0.2421, 0.2421, 0.2499], ["Br", "2a", 0, 0, 0.023]]}}, "values": {"formation_energy_eV_per_atom": -1.543, "energy_above_hull_meV_per_atom": 5, "cohesive_energy_eV_per_atom": 3.35, "band_gap_eV": 1.99, "gap_is_direct": false, "least_direct_gap_eV": 2.02, "density_g_per_cm3": 4.69, "volume_Å3_per_atom": 42.19, "magnetic_order": "none", "formation_energy_with_spin_orbit_eV_per_atom": -1.53, "band_gap_with_spin_orbit_eV": 1.75, "least_direct_gap_with_spin_orbit_eV": 1.77, "dimensions_of_bonding": 3, "is_polar": true, "nearest_neighbours_Å": {"Zr–Br": 2.61, "Zr–I": 2.87, "Cs–I": 4.05}, "neighbours": {"Cs": "10 I (8 at 4.05 and 2 at 4.09 Å) and 2 Br at 4.09 Å [CsI₁₀Br₂ cuboctahedron]", "Zr": "1 Br at 2.61 Å and 5 I at 2.87 Å [ZrBrI₅ octahedron]", "I1": "1 Zr at 2.87 Å and 4 Cs at 4.09 Å", "I2": "1 Zr at 2.87 Å and 4 Cs at 4.05 Å", "Br": "1 Zr at 2.61 Å and 4 Cs at 4.09 Å"}, "lowest_mixture_of_other_formulas": [{"formula": "Cs2ZrI6", "space_group": "Fm-3m", "share_of_atoms": 0.833, "formation_energy_eV_per_atom": -1.472, "structure_is_from": "the Materials Project"}, {"formula": "Cs2ZrBr6", "space_group": "Fm-3m", "share_of_atoms": 0.167, "formation_energy_eV_per_atom": -1.925, "structure_is_by_analogy": true}], "energy_above_that_mixture_meV_per_atom": 5}, "notes_on_the_results": {"notes": ["The formation energy is relative to bcc Cs, ω-Zr (lower in r²SCAN+rVV10 than its usual form), solid I₂ and solid Br₂.", "No moments survive from a start with parallel spins.", "The band gap is indirect, from Γ to the zone-boundary point k = (0, 0, 1). The least direct gap lies at Γ. Here k is in the reciprocal axes of the conventional cell."], "on_the_method": {"known_error": "On compounds with a large volume per atom in our tests, it missed measured formation enthalpies by 0.06 eV per atom and volumes by 1.7% on average. Its competing phases and elements may have used any of our builds. Put on one zero, their energies agreed within 0.13 meV per atom in nine of ten, but about one magnetic run in fifty ended in another state."}}, "run_times": {"relaxation_and_ground_state": ["The learned potential PET-MAD, first guess at the structure, which DFT may not use (9 atoms): 11 s on 4 vCPUs (AMD EPYC).", "Our DFT code, r²SCAN+rVV10 single point, 2 runs (9 atoms): 10 s (16 k-points) and 40 s (3×3×3 k-mesh, spin-polarised) on 4 vCPUs (Intel Xeon).", "Our DFT code, r²SCAN+rVV10 relaxation (9 atoms, 3×3×3 k-mesh, 7 steps): 56 s on 4 vCPUs (Intel Xeon).", "Our DFT code, r²SCAN+rVV10 relaxation (9 atoms, 5×5×5 k-mesh, 2 steps): 5 s on 16 vCPUs (AMD EPYC).", "Our DFT code, r²SCAN+rVV10 single point with band energies, 2 runs (9 atoms, 3×3×3 k-mesh): 12 s (bands at 12 k-points) and 26 s (bands at 37 k-points) on 4 vCPUs (Intel Xeon).", "Our DFT code, r²SCAN+rVV10+SOC single point with band energies, 2 runs (9 atoms, 16 k-points): 8 s (bands at 9 k-points) and 12 s (with a search for the band edges over many further k-points) on 16 vCPUs (AMD EPYC).", "Together these used 17 vCPU-minutes."]}}